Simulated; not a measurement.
{"formula": "TiCoZn", "space_group": "P4mm", "property": "magnetocrystalline anisotropy and orbital moments", "method": {"name": "r²SCAN with spin–orbit coupling, in the projected form, by second variation, summed by tetrahedra", "program": "dft", "known_error": "On 20 ferromagnetic metals in our tests, given their measured structures and orders, it had the measured easy direction for 16 and the anisotropy constant within a factor of two for 10, but another order can reverse its sign. r²SCAN has no unique form for spins that can tilt. On 60 random magnets with small cells, in the DFT code but with smearing, older PAW data and coarser k-meshes, the spin–orbit part in its multicollinear form, which we trust less, differed from the projected form's by a median of 21%, and had the other sign for 6. In the projected form, second variation came within 10% of self-consistent runs for 56 of the 58 of those that had both."}, "notes": ["The anisotropy is for 0 K, and includes the dipolar energy. We haven't tested the orbital moments against measurements.", "The remaining notes are on the crystal's structure and ground state.", "r²SCAN puts the magnetic metals Cr, Fe and Co too low in energy beside many of their compounds, so one that has been made can seem unstable, most of all where that element is among its competing phases.", "r²SCAN can give a metal moments that are too large, or that the real one lacks, and can choose the wrong order."], "values": {"anisotropy_constant_MJ_per_m3": -0.19, "anisotropy_energy_meV_per_magnetic_atom": -0.048, "easy_plane_at_right_angles_to": "c", "direction_is_clear_of_the_k_point_error": true, "spin_magnetisation_T": 0.13, "orbital_moments_μB": {"spins along c": {"Ti2": -0.002, "Co1": 0.039, "Co2": 0.039}, "spins along a": {"Ti2": -0.005, "Co1": 0.041, "Co2": 0.043}}}, "structure": {"cell": {"a": 2.945, "c": 9.338}, "sites": [["Ti", "1a", 0, 0, 0], ["Ti", "1a", 0, 0, 0.3279], ["Co", "1b", 0.5, 0.5, 0.1601], ["Co", "1b", 0.5, 0.5, 0.8542], ["Zn", "1a", 0, 0, 0.6978], ["Zn", "1b", 0.5, 0.5, 0.5276]], "relaxed_in": "r²SCAN", "starting_structure": "a calculated one from the Alexandria database"}, "ground_state": {"method": "r²SCAN", "program": "dft", "energy_above_hull_meV_per_atom": 64, "magnetic_order": "ferrimagnetic"}, "notes_on_the_results": {"notes": ["In the calculated order, spins are opposed in all of the Co1–Co2 pairs at 2.86 Å and in none of the Co1–Co1 pairs at 2.95 Å. An element's sites are numbered as they come in the structure. The real crystal's pattern can be another.", "Spin–orbit coupling is added to the collinear state by second variation. In r²SCAN the spin moments within atomic spheres are Ti1 0.08, Ti2 0.39, Co1 1.34, Co2 −1.14 μB. The magnetic atoms are taken to be those of Co1 and Co2.", "The spins lie in the plane at right angles to c. Along c they cost 0.048 meV per magnetic atom more, so K = −0.191 MJ/m³, to within about 0.032 from the k-points and how they are summed.", "In meV per magnetic atom, the energy along a less that along c is made of −0.0283 from spin–orbit coupling in second variation with smearing, +0.0002 from removing the smearing and −0.0202 from the dipolar fields between the atoms (without a sample's shape). Half the change in each element's spin–orbit energy is Ti +0.0081, Co −0.0394, Zn +0.0033. That splits what two elements cause together equally between them, and would add up to the first part if second order were exact.", "Orbital moments are means over a site's atoms, projected on orthogonalised (Löwdin) atomic orbitals, in second variation, and positive where parallel to the atom's spin.", "The anisotropy field 2|K|/M would be 3.81 T, but no field, magnetic hardness or energy product is given as a value where μ₀M is under 0.2 T.", "The dipolar part is summed over the spin density of the run without spin–orbit coupling. It leaves out each atom's field on itself, taking an atom to be all the points that lie nearest to it. With touching spheres as the atoms, it would be −0.0193 meV per magnetic atom, in place of −0.0202.", "In its projected form, r²SCAN sees the spin density only along the direction that is being tested, so a tilt of the spins away from that direction has no exchange field.", "The finest k-mesh has 13,122 points. The directions' energies are summed on it by tetrahedra, which have no smearing but converge more slowly with the k-mesh. The density, the spin and orbital moments and the elements' shares have a Gaussian smearing of 0.1 eV. The PAW data and the cutoff, of 561 eV, are the defaults of the DFT code."]}, "run_times": {"this_property": ["r²SCAN single point (6 atoms, 486 k-points, spin-polarised): 23 s on 4 vCPUs (Intel Xeon).", "NumPy and SciPy, dipolar sum over the spin density: 4 s on 4 vCPUs (Intel Xeon).", "r²SCAN single point with force-theorem magnetic anisotropy, continued from the converged state, 2 runs (6 atoms, 486 k-points, spin-polarised): 2.6 min (3,888-point k-mesh for the non-self-consistent bands) and 5.2 min (13,122-point k-mesh for the non-self-consistent bands) on 4 vCPUs (Intel Xeon).", "Together these used 33 vCPU-minutes."]}}